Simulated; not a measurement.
{"formula": "RbTlIrF6", "space_group": "P-31c", "property": "effective masses", "method": {"name": "r²SCAN without spin–orbit coupling or phonons, as the bare bands' conductivity masses, averaged over each edge's carriers at 300 K", "program": "The DFT code and BoltzTraP2 26.3.1"}, "notes": ["A carrier's mass is the harmonic mean over directions.", "The distance to the next band is the least at one k-point, among the states within 0.1 eV of the edge.", "The masses are averaged over magnetic domains.", "Spin–orbit coupling on its heavy atoms can change the masses markedly.", "The moments are held in their order, which a real crystal may have lost at 300 K. Another order, even of nearly the same energy, can halve or double a heavy mass.", "Values are capped at 50 mₑ. A heavier mass is only rough, and the interpolation's noise can make it far too light.", "Coordinates of k are in the reciprocal axes of the conventional cell.", "The remaining notes are on the crystal's structure and ground state.", "With spin–orbit coupling a gap in r²SCAN is usually too narrow, so it needn't be nearer the real one than the gap without.", "The magnetic orders were compared without spin–orbit coupling, which is strong on Ir, and can change which is lowest.", "r²SCAN can choose the wrong magnetic order, or give one to a crystal that really has none."], "caution": "Some of these results are doubtful; see the notes after them.", "values": {"electron_mass_mₑ": "over 50", "electron_masses_by_direction_mₑ": {"in the ab plane": "over 50", "along c": "over 50"}, "electron_density_of_states_mass_mₑ": 22, "effective_density_of_conduction_states_at_300_K_per_cm3": 2.6e+21, "conduction_bottom_at": "Γ", "distance_to_the_next_conduction_band_of_its_spin_eV": 1.99, "hole_mass_mₑ": 26, "hole_masses_by_direction_mₑ": {"in the ab plane": 19, "along c": "over 50"}, "hole_density_of_states_mass_mₑ": 17, "effective_density_of_valence_states_at_300_K_per_cm3": 1.7e+21, "valence_top_at": "near k = (0.61, −0.3, 0.33)", "distance_to_the_next_valence_band_of_its_spin_eV": 0.05}, "structure": {"cell": {"a": 6.789, "c": 8.007}, "sites": [["Rb", "2c", "1/3", "2/3", 0.25], ["Tl", "2b", 0, 0, 0], ["Ir", "2d", "2/3", "1/3", 0.25], ["F", "12i", 0.0974, 0.4235, 0.6163]], "relaxed_in": "r²SCAN", "starting_structure": "a calculated one from the Alexandria database"}, "ground_state": {"method": "r²SCAN", "program": "dft", "energy_above_hull_meV_per_atom": 44, "magnetic_order": "antiferromagnetic", "kind_of_order_is_decided_in_this_method": false}, "notes_on_the_results": {"notes": ["Electrons, whose edge lies at Γ: 59 mₑ in the ab plane and 200 along c, with a harmonic mean of 77. Their density-of-states mass, with all bands and valleys, is 22.2 mₑ. At the edge's own wavevector, the next band of its spin lies 2.01 eV higher. Among the states within 0.1 eV of the edge, that vertical distance falls to about 1.99 eV.", "Holes, whose edge lies at a point near k = (0.61, −0.3, 0.33): 19.4 mₑ in the ab plane and 82 along c, with a harmonic mean of 26.0. Their density-of-states mass, with all bands and valleys, is 16.9 mₑ. At the edge's own wavevector, the next band of its spin lies 0.09 eV lower. Among the states within 0.1 eV of the edge, that vertical distance falls to about 0.05 eV.", "The gap of these bands, 0.54 eV, is well under HSE06's, 2.10, so their edges may be other states than the real ones, or have other shapes.", "The remaining notes are on the crystal's structure and ground state.", "The magnetic order is undecided, since the lowest states are too close to rank with confidence.", "A distortion to a lower symmetry strains the crystal by up to 0.7% and shifts atoms by up to 0.06 Å, which is averaged out in the structure that is given.", "Without a U, the gap in r²SCAN of a compound with moments on an open d shell can be several times too narrow."], "on_the_method": {"known_error": "We have no test on magnets or on bands as narrow as its electrons' and holes', whose masses depend strongly on the functional, and whose real carriers often hop as small polarons."}}, "run_times": {"this_property": ["r²SCAN single point with band energies, 5 runs (18 atoms, 144 k-points, spin-polarised): from 15 s (bands at 1 k-point) to 3.2 min (bands at 320 k-points) on 16 vCPUs, summing to 7.5 min.", "BoltzTraP2, band interpolation and Boltzmann transport (18 atoms, 10 bands, 76 irreducible k-points): 5 s on 4 vCPUs (Intel Xeon).", "Together these used 2.0 vCPU-hours."]}}